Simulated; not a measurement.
{"formula": "Mg8Au2In3", "space_group": "Cmmm", "property": "electric field gradients and quadrupole couplings", "method": {"name": "r²SCAN", "program": "dft", "known_error": "In our tests on 74 crystals, 83 quadrupole couplings of various elements lay typically 10% from the measured ones, and within 25% four times in five, though small ones can be far off."}, "notes": ["Spin–orbit coupling is left out, which can move the gradients at and beside Au and In. In our tests it moved some heavy elements' by next to nothing, and Bi's in Bi₂Se₃ by over half."], "caution": "Some of these results are doubtful; see the notes after them.", "values": {"sites": null}, "structure": {"cell": {"a": 9.168, "b": 14.512, "c": 4.498}, "sites": [["Mg", "4i", 0, 0.1302, 0], ["Mg", "4i", 0, 0.3461, 0], ["Mg", "8q", 0.2514, 0.1449, 0.5], ["Au", "4j", 0, 0.2416, 0.5], ["In", "2c", 0.5, 0, 0.5], ["In", "4g", 0.2572, 0, 0]], "relaxed_in": "r²SCAN", "starting_structure": "a calculated one from the Alexandria database"}, "ground_state": {"method": "r²SCAN", "program": "dft", "energy_above_hull_meV_per_atom": 41, "magnetic_order": "none"}, "notes_on_the_results": {"notes": ["The gradients are for atoms at rest. Vzz is the tensor's principal value of largest size, in 10²¹ V/m², and η its asymmetry. C_Q is the size of eQVzz/h, for ¹⁹⁷Au, which has spin 3/2 and Q = +547 mb (Stone, IAEA, INDC(NDS)-0833, 2021). A site's number counts its element's sites in the structure's order. None is given as a value, since a gradient at Au didn't settle.", "The gradient at Au didn't settle, since its Vzz of about −3.76 changes by 1.38 on a coarser mesh of k-points.", "Vzz at other sites: Mg1 −0.57 (with η = 0.93, so of unsure sign), Mg2 +1.25 (with η = 0.92, so of unsure sign), Mg3 −1.21 (with η = 0.83, so of unsure sign), In1 +5.47, In2 −11.5.", "At another element's site that isn't called unsure, a coarser mesh of k-points may change the gradient by up to a quarter, or by 0.04 × 10²¹ V/m² where it is small."]}, "run_times": {"this_property": ["r²SCAN single point with electric field gradients, 2 runs (13 atoms, 800 eV cutoff): 22 s (288 k-points) and 41 s (600 k-points) on 16 vCPUs (AMD EPYC)."]}}